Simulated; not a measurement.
{"formula": "Rb2Mo3O9(SeO3)", "space_group": "P6_3", "property": "surface energy and band edges", "of": {"face": "(1 0 -1 2)", "terminations": ["half a plane of O, with O at 0.24 Å, half a plane of O at 0.38 Å, O2Se2 at 0.78 Å, Mo (out of MoO) at 1.32 Å and RbMoO3 at 1.84 Å beneath it as cut", "O (out of MoO), with 2 O at 0.88 Å, half a plane of O at 0.98 Å, half a plane of O at 1.36 Å and RbMo at 1.48 Å beneath it as cut"]}, "method": {"name": "r²SCAN on a slab", "program": "dft"}, "notes": ["The cut isn't flat, but goes round some atoms.", "The cut breaks 14.1 Rb–O (2.91 to 3.61 Å) and 3.1 Mo–O (2.11 Å) bonds per nm², for the two new faces together.", "The slab's two sides differ, so its energy and stress are their means, and any pair of numbers is in the order of the terminations.", "The slab is bare and stoichiometric. A learned potential (PET-OMat) chose its cut and starting positions, from which r²SCAN relaxed it, with its middle held.", "The remaining notes are on the crystal's structure and ground state.", "The gap in r²SCAN is typically 20 to 30% too narrow, by our tests."], "caution": "Some of these results are doubtful; see the notes after them.", "values": {"mean_surface_energy_J_per_m2": null, "ionisation_energy_eV": null, "electron_affinity_eV": null}, "structure": {"cell": {"a": 7.301, "c": 12.08}, "sites": [["Rb", "2b", "1/3", "2/3", 0], ["Rb", "2b", "1/3", "2/3", 0.3837], ["Mo", "6c", 0.1341, 0.3396, 0.6662], ["Se", "2a", 0, 0, 0.4359], ["O", "6c", 0.0868, 0.5472, 0.6193], ["O", "6c", 0.1178, 0.8723, 0.4958], ["O", "6c", 0.1223, 0.252, 0.1789], ["O", "6c", 0.2015, 0.405, 0.802]], "relaxed_in": "r²SCAN", "starting_structure": "a calculated one from the Materials Project", "slab": {"atoms": 108, "thickness_A": 13.1, "surface_cell": {"a": 7.3, "b": 17.49, "gamma": 90.0}}}, "ground_state": {"method": "r²SCAN", "program": "dft", "energy_above_hull_meV_per_atom": 0, "magnetic_order": "none"}, "notes_on_the_results": {"notes": ["More than 3.5 Å below the face, neighbouring atoms move 0.6 Å against each other as the slab relaxes, so it may no longer be a piece of this crystal. So its figures are unreliable, and none is given as a value."], "on_the_method": {"known_error": "None applies, since it gives no value."}}, "run_times": {"this_property": ["The learned potential PET-OMat, first guess at the structure, which DFT may not use (36 atoms): 16 s on 4 vCPUs (Intel Xeon).", "The learned potential PET-OMat, screening and relaxations of candidate slabs, 4 runs: from 3.3 min (at most 128 atoms, 1 face) to 13 min (at most 200 atoms, 7 faces) on 16 vCPUs, summing to 27 min.", "r²SCAN single point, 10 runs (cell with vacuum): from 14 s (72 atoms, 2 k-points) to 3.2 min (180 atoms, 6 k-points) on 16 vCPUs (AMD EPYC), summing to 8.2 min.", "r²SCAN single point, 5 runs (36 atoms): from 21 s (4 k-points, cell with vacuum) to 76 s (36 k-points) on 4 vCPUs (AMD EPYC), summing to 3.4 min.", "r²SCAN relaxation in a fixed cell, 7 runs (cell with vacuum): from 16 s (36 atoms, 9 k-points, 5 steps) to 1.8 min (108 atoms, 6 k-points, 8 steps) on 16 vCPUs (AMD EPYC), summing to 7.7 min.", "r²SCAN single point with band energies, 3 runs (cell with vacuum): from 32 s (72 atoms, 9 k-points, bands at 8 k-points) to 2.1 min (108 atoms, 6 k-points, bands at 14 k-points) on 16 vCPUs (AMD EPYC), summing to 4.5 min.", "r²SCAN single point with band energies, 2 runs (36 atoms, bands at 1 k-point): 26 s (18 k-points) and 33 s (32 k-points) on 4 vCPUs (AMD EPYC).", "HSE06 single point with band energies (36 atoms, 32 k-points, bands at 2 k-points): 40 s on 32 vCPUs (AMD EPYC).", "HSE06 single point, 3 runs (cell with vacuum): from 27 s (36 atoms, 4 k-points) to 78 s (72 atoms, 2 k-points) on 16 vCPUs (AMD EPYC), summing to 2.9 min.", "Together these used 14 vCPU-hours.", "These runs were for 4 cuts of its faces together."]}}